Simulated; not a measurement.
{"formula": "ScMgIrPt", "space_group": "P4mm", "property": "Mössbauer parameters", "of": {"nucleus": "193Ir"}, "method": {"name": "r²SCAN", "program": "dft", "known_error": "These runs use's own PAW data, which differ from the ground state's."}, "notes": ["Spin–orbit coupling is left out, which can move the gradients at and beside Ir and Pt. In our tests it moved some heavy elements' by next to nothing, and Bi's in Bi₂Se₃ by over half."], "structure": {"cell": {"a": 3.227, "c": 6.165}, "sites": [["Sc", "1a", 0, 0, 0], ["Mg", "1a", 0, 0, 0.4908], ["Ir", "1b", 0.5, 0.5, 0.2469], ["Pt", "1b", 0.5, 0.5, 0.7382]], "relaxed_in": "r²SCAN", "starting_structure": "a calculated one from the Open Quantum Materials Database"}, "values": {"sites": {"Ir": {"isomer_shift_mm_per_s": 0.44, "quadrupole_splitting_mm_per_s": -1.28, "Vzz_1e21_V_per_m2": -8.29, "asymmetry": 0, "Vzz_axis": "along c (towards a neighbouring Pt)"}}}, "ground_state": {"method": "r²SCAN", "program": "dft", "energy_above_hull_meV_per_atom": 31, "magnetic_order": "none"}, "notes_on_the_results": {"notes": ["The parameters are for atoms at rest. Velocities are for the γ ray of 73 keV. The splitting has the sign of eQVzz, for the ground level's tabulated quadrupole moment Q of +751 mb (Stone, IAEA, INDC(NDS)-0833, 2021).", "By Löwdin's projections in the DFT code, Ir's d orbitals hold 8.32 electrons, and dxy + dx²−y² − (dxz + dyz)/2 − dz² is −0.04, with z along the axis of Vzz. These counts move charge from anions to cations, so they compare only between sites with like neighbours, and to about 0.03 electron. A positive imbalance makes Vzz more positive, but uneven p orbitals, which aren't counted, often outweigh it.", "The isomer shift is against Ir metal, from the density at the nucleus by a straight line that is fitted to the measured shifts of 7 sites. So few sites make the known error itself unsure, and five of them are complex ions, which we calculated in salts of our own choice."]}, "run_times": {"this_property": ["r²SCAN single point with electric field gradients (4 atoms, 15,552 k-points): 85 s on 4 vCPUs (Intel Xeon).", "r²SCAN single point with electric field gradients on a coarser k-mesh as a check (4 atoms, 5,832 k-points): 32 s on 4 vCPUs (Intel Xeon).", "r²SCAN single point (4 atoms, 3,150 k-points): 22 s on 4 vCPUs (AMD EPYC).", "Together these used 9.3 vCPU-minutes."]}}